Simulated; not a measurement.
{"formula": "Hf3Zn5", "space_group": "Cmcm", "property": "electric field gradients and quadrupole couplings", "method": {"name": "r²SCAN", "program": "dft", "known_error": "In our tests on 74 crystals, 83 quadrupole couplings of various elements lay typically 10% from the measured ones, and within 25% four times in five, though small ones can be far off."}, "notes": ["The gradients are for atoms at rest. Vzz is the tensor's principal value of largest size. A coupling is the size of eQVzz/h, for the isotope's tabulated quadrupole moment Q (Stone, IAEA, INDC(NDS)-0833, 2021). A site's number counts its element's sites in the structure's order.", "Spin–orbit coupling is left out, which can move the gradients at and beside Hf. In our tests it moved some heavy elements' by next to nothing, and Bi's in Bi₂Se₃ by over half."], "caution": "Some of these results are doubtful; see the notes after them.", "values": {"sites": {"Hf1": {"Vzz_1e21_V_per_m2": 7.54, "asymmetry": 0.21, "isotope": "177Hf", "quadrupole_coupling_size_MHz": 614, "highest_NQR_line_MHz": 131}, "Hf2": {"Vzz_1e21_V_per_m2": 14.3, "asymmetry": 0.07, "isotope": "177Hf", "quadrupole_coupling_size_MHz": 1167, "highest_NQR_line_MHz": 250}, "Zn1": {"Vzz_1e21_V_per_m2": -4.88, "asymmetry": 0.39, "Vzz_axis": "along c", "isotope": "67Zn", "quadrupole_coupling_size_MHz": 14.4, "highest_NQR_line_MHz": 4.2}, "Zn2": {"Vzz_1e21_V_per_m2": 3.18, "asymmetry": 0.14, "Vzz_axis": "towards a neighbouring Hf", "isotope": "67Zn", "quadrupole_coupling_size_MHz": 9.39, "highest_NQR_line_MHz": 2.81}, "Zn3": {"Vzz_1e21_V_per_m2": 4.4, "asymmetry": 0.71, "Vzz_axis": "at 13° to its shortest bond (to Zn)", "isotope": "67Zn", "quadrupole_coupling_size_MHz": 13.0, "highest_NQR_line_MHz": 3.61}}}, "structure": {"cell": {"a": 8.745, "b": 6.709, "c": 9.173}, "sites": [["Hf", "4c", 0, 0.1432, 0.25], ["Hf", "8e", 0.2989, 0, 0], ["Zn", "4c", 0, 0.5415, 0.25], ["Zn", "8f", 0, 0.1782, 0.5487], ["Zn", "8g", 0.211, 0.8004, 0.25]], "relaxed_in": "r²SCAN", "starting_structure": "a calculated one from the Alexandria database"}, "ground_state": {"method": "r²SCAN", "program": "dft", "energy_above_hull_meV_per_atom": 37, "magnetic_order": "none"}, "notes_on_the_results": {"notes": ["At Hf1 and Hf2, a coarser mesh of k-points may change the gradient by up to a quarter, or by 0.04 × 10²¹ V/m² where it is small."]}, "run_times": {"this_property": ["r²SCAN single point with electric field gradients, 2 runs (16 atoms): 23 s (360 k-points) and 36 s (768 k-points) on 16 vCPUs."]}}